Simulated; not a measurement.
{"formula": "Sr3MgGe2O8", "space_group": "P-3m1", "property": "refractive index and optical absorption", "method": {"name": "r²SCAN by independent particles, moved to HSE06's gap, without excitons, local fields, phonons or spin–orbit coupling", "program": "dft", "known_error": "In our tests on 54 crystals with direct gaps over 1.2 eV, it missed the refractive index measured below the gap by 3% on average, while Abbe numbers were about a quarter too high, and absorption near the edge was often only half the measured."}, "notes": ["The remaining notes are on the crystal's structure and ground state.", "The gap in r²SCAN is typically 20 to 30% too narrow, by our tests."], "caution": "The crystal's structure or ground state is in some doubt; see the notes after the results.", "structure": {"cell": {"a": 5.572, "c": 7.047}, "sites": [["Sr", "1a", 0, 0, 0], ["Sr", "2d", "1/3", "2/3", 0.354], ["Mg", "1b", 0, 0, 0.5], ["Ge", "2d", "1/3", "2/3", 0.7865], ["O", "2d", "1/3", "2/3", 0.0288], ["O", "6i", 0.1674, 0.8326, 0.6825]], "relaxed_in": "r²SCAN", "starting_structure": "a calculated one from the Alexandria database"}, "values": {"refractive_index_at_long_wavelengths": 1.77, "electronic_permittivity": 3.13, "refractive_index_at_589_nm": 1.79, "refractive_index_at_589_nm_by_polarisation": {"across c": 1.77, "along c": 1.83}, "birefringence_at_long_wavelengths": 0.055, "birefringence_at_589_nm": 0.057, "abbe_number": 52, "onset_of_direct_absorption_at_1_per_μm_eV": 5.84, "onset_above_band_gap_eV": 0.19, "onset_of_direct_absorption_at_10_per_μm_eV": 6.57, "direct_absorption_at_589_nm_per_μm": 0, "efficiency_of_an_ideal_solar_cell_0.5_μm_thick_by_direct_absorption_percent": 0.0}, "ground_state": {"method": "r²SCAN", "program": "dft", "energy_above_hull_meV_per_atom": 19, "magnetic_order": "none"}, "notes_on_the_results": {"notes": ["Every transition is moved up by 1.00 eV, which makes the least direct gap 5.65 eV, as in HSE06. That is also its band gap.", "The transition across r²SCAN's least direct gap, at Γ, is forbidden or nearly so: its Kane energy 2|p|²/m is under 0.01 eV. The first transition at that point whose mean Kane energy is 1 eV or more lies 0.17 eV higher.", "Some polarisation reaches 1 per μm at 5.83 eV, and at 6.29 eV all of them do, a spread of 0.46 eV. By axis, it is first reached at 5.83 eV across c and 6.29 eV along c.", "Up to 13 eV, the mean ε₂, smoothed by 0.1 eV, has a peak of 5.0 at 9.2 eV.", "The onsets share the error of HSE06's gap. In our tests on crystals other than halides to which it gave 4 to 6 eV, HSE06 missed 14 measured band gaps by 0.4 eV on average, nearly always too narrow, and 28 edges of absorption by as much, either way.", "The remaining notes are on the crystal's structure and ground state.", "Another structure of this formula, one built by analogy with a form of Sr₃MgSi₂O₈, in space group C2/c, lies 19 meV per atom below the crystal."]}, "run_times": {"this_property": ["HSE06 single point with band energies (14 atoms, 36 k-points, bands at 3 k-points): 20 s on 16 vCPUs (AMD EPYC).", "r²SCAN single point with independent-particle optics (14 atoms, 100 k-points, 115 bands, k·p interpolation between the k-points): 41 s on 4 vCPUs (AMD EPYC).", "r²SCAN single point with independent-particle optics (14 atoms, 100 k-points, 1 k-point for the optics, 42 empty bands): 12 s on 4 vCPUs (AMD EPYC).", "Together these used 8.9 vCPU-minutes."]}}